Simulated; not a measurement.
{"formula": "FePaV2O6", "space_group": "P1", "property": "magnetic ground state among collinear orders", "method": {"name": "r²SCAN+U (U = 2.5 eV on Fe and 1 eV on V)", "program": "dft", "known_error": "On oxides and halides with a U in our tests, it told rightly whether a magnet has a net moment or is an antiferromagnet in 158 of 184, missed measured ordered moments by 0.3 μB on average, and gave an order to 10 of 11 that really have none."}, "notes": ["The moments are spins alone, and a site's is that within a sphere whose radius is about 0.4 of its atom's shortest bond.", "A label such as V1 counts that element's sites, in the structure's order.", "The values with spin–orbit coupling rest on a further run, with no atom moved and the spins started along c. All the others leave it out.", "Few compounds of Pa have been made, so a missing competing phase is likelier than usual.", "In our tests on oxides, the gap in r²SCAN with a U missed measured ones by 0.5 eV on average, and was about as often too wide as too narrow."], "caution": "Some of these results are doubtful; see the notes after them.", "structure": {"cell": {"a": 5.355, "b": 5.398, "c": 5.579, "alpha": 117.89, "beta": 90.5, "gamma": 119.87}, "sites": [["Fe", "1a", 0, 0, 0], ["Pa", "1a", 0.5086, 0.0005, 0.4948], ["V", "1a", 0.2124, 0.4184, 0.6219], ["V", "1a", 0.7142, 0.4165, 0.1209], ["O", "1a", 0.0939, 0.5123, 0.3438], ["O", "1a", 0.3284, 0.2497, 0.818], ["O", "1a", 0.4158, 0.2562, 0.3328], ["O", "1a", 0.6022, 0.9101, 0.8313], ["O", "1a", 0.8374, 0.9156, 0.3356], ["O", "1a", 0.9433, 0.5163, 0.8267]], "relaxed_in": "r²SCAN+U (U = 2.5 eV on Fe and 1 eV on V)", "starting_structure": "a calculated one from the Alexandria database"}, "values": {"magnetic_order": "antiferromagnetic", "kind_of_order_is_decided_in_this_method": true, "net_moment_μB_per_formula_unit": 0.0, "site_moments_μB": {"Fe": [3.41, -3.41], "Pa": [0.08, -0.08], "V1": [1.49, -1.49], "V2": [2.02, -2.02], "O3": [0.03, -0.03]}, "with_spin_orbit": {"sizes_of_spin_moments_μB": {"Fe": 3.41, "V": {"from": 1.5, "to": 2.03}}}, "without_it_on_the_same_k_points": {"sizes_of_spin_moments_μB": {"Fe": 3.41, "V": {"from": 1.49, "to": 2.02}}}, "list_of_orders": [{"order": "the ground state's order (spins opposed in all of the Fe–V1 pairs at 2.91 Å, none of the Fe–V2 pairs at 3.14 Å, all at 3.17 Å, all at 3.19 Å, all of the Fe–V1 pairs at 3.61 Å, half of the V1–V2 pairs at 3.84 Å, all at 3.88 Å, none at 3.90 Å, all at 3.94 Å and none at 3.95 Å)", "energy_meV_per_magnetic_atom": -23}, {"order": "Fe opposed to V (spins opposed in all of the Fe–V1 pairs at 2.91 Å, all of the Fe–V2 pairs at 3.14 Å, all at 3.17 Å, all at 3.19 Å, all of the Fe–V1 pairs at 3.61 Å, none of the V1–V2 pairs at 3.84 Å, none at 3.88 Å, none at 3.90 Å, none at 3.94 Å and none at 3.95 Å)", "energy_meV_per_magnetic_atom": -21}, {"order": "spins opposed in all of the Fe–V1 pairs at 2.91 Å, all of the Fe–V2 pairs at 3.14 Å, none at 3.17 Å, all at 3.19 Å, none of the Fe–V1 pairs at 3.61 Å, half of the V1–V2 pairs at 3.84 Å, all at 3.88 Å, none at 3.90 Å, none at 3.94 Å and all at 3.95 Å", "energy_meV_per_magnetic_atom": -18.8}, {"order": "spins opposed in all of the Fe–V1 pairs at 2.91 Å, none of the Fe–V2 pairs at 3.14 Å, all at 3.17 Å, none at 3.19 Å, all of the Fe–V1 pairs at 3.61 Å, none of the V1–V2 pairs at 3.84 Å, all at 3.88 Å, all at 3.90 Å, all at 3.94 Å and all at 3.95 Å", "energy_meV_per_magnetic_atom": -11.9}, {"order": "parallel spins", "energy_meV_per_magnetic_atom": 0}]}, "ground_state": {"method": "r²SCAN+U", "program": "dft", "energy_above_hull_meV_per_atom": 132}, "notes_on_the_results": {"notes": ["By their coarse meshes of k-points, the list's energies can be several meV off.", "The lowest calculated mixture of competing phases rests on the fitted energy of Fe, with which that metal's compounds are usually off by 0.1 eV for each of its atoms, and seldom by over 0.3. Alloys and other metal-rich compounds of Fe are left out in r²SCAN+U, and one of them might lower the mixture.", "Spins are opposed in all of the Fe–V1 pairs at 2.91 Å and in half of the Fe–V2 pairs at 3.15 Å. The spins form (011) layers 1.3 Å apart, two up and two down. The pairs that O bridges at over 140° are V–O–V at 3.89 Å (141°), all parallel; and V–O–V at 3.94 Å (141°), all opposed.", "This is the lowest state found from 33 collinear starts. The list's distances and energies, per Fe or V atom, are from rougher runs with fewer k-points, on the structure relaxed from parallel spins. With the two compared states relaxed and with the full k-points, this state lies 27 meV per Fe or V atom below parallel spins. The list leaves out further states, from −18.1 up.", "The electrons with a U may settle in several states, and this is the lowest that a search found in this cell."]}}